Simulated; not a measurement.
{"formula": "NiPdSi2", "space_group": "Pmc2_1", "property": "electric field gradients and quadrupole couplings", "method": {"name": "r²SCAN", "program": "our DFT code", "known_error": "In our tests on 74 crystals, 83 quadrupole couplings of various elements lay typically 10% from the measured ones, and within 25% four times in five, though small ones can be far off."}, "notes": ["The gradients are for atoms at rest. Vzz is the tensor's principal value of largest size. A coupling is the size of eQVzz/h, for the isotope's tabulated quadrupole moment Q (Stone, IAEA, INDC(NDS)-0833, 2021). A site's number counts its element's sites in the structure's order.", "The gradient at Pd is what is left of large parts that cancel. In our repeats of gradients over 0.3 × 10²¹ V/m² that passed our other checks, our DFT code's and VASP's sizes differed by over a quarter at 3 of 36 sites of Pd and 12 of 55 of Pt.", "The gradient at Ni is less sure than the known error says. In our repeats of gradients over 0.3 × 10²¹ V/m² that passed our other checks, our DFT code's and VASP's sizes differed by over a quarter at 17 of 48 sites of Ni and 12 of 44 of Ir, against 4% of all others."], "caution": "Some of these results are doubtful; see the notes after them.", "structure": {"cell": {"a": 3.366, "b": 5.888, "c": 5.375}, "sites": [["Ni", "2a", 0, 0.0548, 0], ["Pd", "2b", 0.5, 0.4339, 0.0076], ["Si", "2a", 0, 0.3046, 0.3309], ["Si", "2b", 0.5, 0.1519, 0.6854]], "relaxed_in": "r²SCAN", "starting_structure": "a calculated one from the Materials Project"}, "values": {"sites": {"Ni": {"Vzz_1e21_V_per_m2": -1.08, "asymmetry": 0.99, "isotope": "61Ni", "quadrupole_coupling_size_MHz": 4.23, "highest_NQR_line_MHz": 2.44}, "Pd": {"Vzz_1e21_V_per_m2": 2.88, "asymmetry": 0.55, "isotope": "105Pd", "quadrupole_coupling_size_MHz": 46.0, "highest_NQR_line_MHz": 13.1}, "Si1": {"Vzz_1e21_V_per_m2": 1.97, "asymmetry": 0.93}, "Si2": {"Vzz_1e21_V_per_m2": 3.41, "asymmetry": 0.52}}}, "ground_state": {"method": "r²SCAN", "program": "our DFT code", "energy_above_hull_meV_per_atom": 29, "magnetic_order": "none"}, "notes_on_the_results": {"notes": ["By Löwdin's projections, Ni's d orbitals hold 8.88 electrons, and dxy + dx²−y² − (dxz + dyz)/2 − dz² is +0.01, with z along the axis of Vzz. These counts move charge from anions to cations, so they compare only between sites with like neighbours, and to about 0.03 electron. A positive imbalance makes Vzz more positive, but uneven p orbitals, which aren't counted, often outweigh it.", "At Pd, Si1 and Si2, a coarser mesh of k-points may change the gradient by up to a quarter, or by 0.04 × 10²¹ V/m² where it is small.", "Where the asymmetry is near 1, Vzz's sign and axis say little."]}, "run_times": {"this_property": ["Our DFT code, r²SCAN single point with electric field gradients, 2 runs (8 atoms): 10 s (1,728 k-points) and 32 s (3,740 k-points) on 16 vCPUs (AMD EPYC).", "Our DFT code, r²SCAN single point (8 atoms, 840 k-points): 30 s on 4 vCPUs (AMD EPYC).", "Together these used 13 vCPU-minutes."]}}